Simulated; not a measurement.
{"formula": "Sr2MgMoO6", "space_group": "I4/m", "property": "point defect", "of": {"defect": "Mo vacancy"}, "method": {"name": "DD-RSH-CAM supercell at one k-point, with the atoms held where r²SCAN left them after a search in PBEsol, and corrected for its size", "program": "VASP 6.6.1, with our DFT code for the band gap and the permittivities, and pydefect 0.10.1 for the correction", "known_error": "This sort of defect wasn't checked systematically, but donors' levels deeper than 0.1 eV were 0.4 eV from measured ones on average, and anion vacancies' 0.2 eV."}, "notes": ["Charges from +4 to −6 were calculated, in a supercell of 60 atoms whose images lie 9.6 Å apart. There, at one mean-value k-point, away from Γ, VASP relaxed 85 defect structures with PBEsol, and then, with r²SCAN, the best at each charge that the defect held. A relaxation stops, often at its first step in the second functional, once it is predicted to gain under 4 meV more in the first or 8 meV in the second, and that gain is counted. One that runs out of steps may have up to 50 meV left. The size correction (after Kumagai and Oba) uses a static permittivity of 21 to 25 by axis.", "The remaining notes are on the crystal's structure and ground state.", "A measured crystal that otherwise matches it is reported with a distortion to a lower symmetry, which the calculated one lacks.", "The gap in r²SCAN is typically 20 to 30% too narrow, by our tests."], "caution": "Some of these results are doubtful; see the notes after them.", "structure": {"cell": {"a": 5.559, "c": 7.96}, "sites": [["Sr", "4d", 0, 0.5, 0.25], ["Mg", "2a", 0, 0, 0], ["Mo", "2b", 0, 0, 0.5], ["O", "4e", 0, 0, 0.259], ["O", "8h", 0.2239, 0.2946, 0]], "relaxed_in": "r²SCAN", "starting_structure": "a calculated one from the Materials Project"}, "values": {"stable_charges": null, "transition_levels": null}, "ground_state": {"method": "r²SCAN", "program": "our DFT code", "energy_above_hull_meV_per_atom": 0, "magnetic_order": "none"}, "notes_on_the_results": {"notes": ["VASP then ran DD-RSH-CAM on eleven of the defect's structures and on the perfect cell, with the atoms held. Those are the states that were stable in r²SCAN or might become so, and the hybrid hasn't tested any other charge. The valence-band top is the perfect cell's highest level, moved by r²SCAN's step from its k-point to the true top, and the gap of 4.6 eV is DD-RSH-CAM's by our DFT code. DD-RSH-CAM's share of exact exchange falls from 100% at short range to 23% at long range, which is the inverse of the crystal's electronic permittivity, and is half way between at 0.3 Å. Where a band edge is made of d levels whose shell isn't full, DD-RSH-CAM's gap can be far too wide: by 1 to 3 eV in the monoxides from MnO to NiO (Liu et al., 2020, J. Phys.: Condens. Matter 32, 015502). In our tests it is 0.7 eV too wide in TiO₂, whose shell is empty, and in LiCoO₂, whose cobalt has no moment, it is 6.5 eV where HSE06 gives 4.2.", "Its levels in DD-RSH-CAM aren't settled, since not every run finished soundly.", "Counting from the valence-band top, the study from r²SCAN's energies, in HSE06's gap of 3.5 eV, has (+4/+3) at 0.55 eV; (+3/+2) at 1.06 eV; (+2/−2) at 2.07 eV; (−2/−6) at 2.62 eV. That puts (+4/+3) 2.99 eV, (+3/+2) 2.49 eV, (+2/−2) 1.47 eV and (−2/−6) 0.92 eV below HSE06's conduction-band bottom.", "These further numbers aren't settled. By DD-RSH-CAM's own states, at +4, +2, +1, 0, −1, −2, −3, −4, −5 and −6, (+4/+2) lies 1.33 eV above the valence-band top, (+2/−2) lies 1.65 eV below the conduction-band bottom and (−2/−6) lies 1.16 eV below the conduction-band bottom."]}, "run_times": {"this_property": ["Our DFT code, r²SCAN DFPT permittivity and Born charges with their ground state (10 atoms, 5×5×5 k-mesh, further k-points of its own for the field's response): 8 s on 16 vCPUs (AMD EPYC).", "Our DFT code, RPA@r²SCAN dielectric matrix at one q-point with its ground state (10 atoms, 4 k-points, 1,104 empty bands, 150 eV screening cutoff): 11 s on 16 vCPUs (AMD EPYC).", "Our DFT code, DD-RSH-CAM single point (10 atoms, 4×4×4 k-mesh): 18 s on 16 vCPUs (AMD EPYC).", "Our DFT code, DD-RSH-CAM's screened stand-in single point with band energies (10 atoms, 4×4×4 k-mesh, bands at 3 k-points): 34 s on 16 vCPUs (AMD EPYC).", "Our DFT code, r²SCAN single point (10 atoms, 4×4×4 k-mesh): 7 s on 4 vCPUs (AMD EPYC).", "Our DFT code, HSE06 single point with band energies (10 atoms, 4×4×4 k-mesh, bands at 3 k-points): 27 s on 16 vCPUs (AMD EPYC).", "Our DFT code, r²SCAN single point with band energies (10 atoms, 6×6×6 k-mesh, bands at 4 k-points): 8 s on 4 vCPUs (AMD EPYC).", "Our DFT code, r²SCAN DFPT Γ-point phonons, permittivity and Born charges with their ground state (10 atoms, 5×5×5 k-mesh, further k-points of its own for the field's response): 13 s on 16 vCPUs (AMD EPYC).", "pydefect, finite-size charge corrections, 101 runs: 2 to 5 s each on 4 vCPUs, summing to 4.0 min.", "Its runs, timed or not, include those on the perfect crystal, and the semilocal search for the defect's structures."]}}